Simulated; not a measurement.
{"formula": "HgAlCl5", "space_group": "P-1", "property": "one free layer's structure and bands, and the energy to peel it off the crystal", "method": {"name": "r²SCAN+rVV10, with HSE06 for the gap that is marked so", "program": "dft", "known_error": "In our tests its exfoliation energies lay within the wide scatter of measurements for three crystals and 35% under the one measurement for a fourth, the gaps of 11 monolayers were on average a fifth narrower than tunnelling spectra give on a substrate (which itself narrows them), and the ionisation energies of three dichalcogenides were within 0.15 eV of the usual values on a substrate, so that with the narrow gaps their affinities came out 0.4 to 0.6 eV too large, while wide-gap BN's ionisation energy was 1.5 eV too small. Those tests were all without HSE06."}, "notes": ["The layer's other figures leave out spin–orbit coupling.", "The layer was relaxed with about 14 Å of vacuum between its images, keeping its symmetry, and wasn't tested for distortions or unstable vibrations. Its cell is converged to about 0.3% by its stress, with any steps made between relaxations in fixed cells.", "The space group and the ground state are the bulk crystal's, as are the sizes of the errors in the later notes, though their warnings about the method hold for the layer too.", "The remaining notes are on the crystal's structure and ground state.", "The gap of a halide in r²SCAN+rVV10 is typically 25 to 35% too narrow, by our tests."], "caution": "Some of these results are doubtful; see the notes after them.", "values": {"exfoliation_energy_meV_per_Å2": null, "exfoliation_energy_without_relaxing_the_layer_meV_per_Å2": 19.0, "layer_band_gap_eV": null, "layer_spacing_in_the_crystal_Å": 6.7, "shortest_contact_between_layers_Å": 2.97}, "structure": {"free_layer": {"layer_group_in_its_standard_setting": "p-1", "cell": {"a": 6.774, "b": 9.011, "gamma": 109.03}, "columns": ["element", "x", "y", "height_Å"], "atoms": [["Hg", 0.0, 0.0, 0.0], ["Hg", 0.0, 0.5, 0.0], ["Al", 0.5829, 0.7494, -1.62], ["Al", 0.4171, 0.2505, 1.62], ["Cl", 0.8434, 0.911, -2.654], ["Cl", 0.2797, 0.7356, -2.256], ["Cl", 0.6261, 0.5265, -1.605], ["Cl", 0.9371, 0.2673, -1.182], ["Cl", 0.3775, 0.1443, -0.427], ["Cl", 0.6225, 0.8557, 0.427], ["Cl", 0.0629, 0.7327, 1.182], ["Cl", 0.3739, 0.4735, 1.605], ["Cl", 0.7203, 0.2644, 2.256], ["Cl", 0.1566, 0.089, 2.654]], "relaxed_in": "r²SCAN+rVV10"}, "bulk_crystal": {"cell": {"a": 6.603, "b": 7.217, "c": 9.297, "alpha": 111.62, "beta": 107.08, "gamma": 86.89}, "sites": [["Hg", "1a", 0, 0, 0], ["Hg", "1b", 0, 0, 0.5], ["Al", "2i", 0.4489, 0.6275, 0.2731], ["Cl", "2i", 0.1341, 0.9385, 0.7799], ["Cl", "2i", 0.2053, 0.3649, 0.6394], ["Cl", "2i", 0.3539, 0.748, 0.0886], ["Cl", "2i", 0.3328, 0.3283, 0.1976], ["Cl", "2i", 0.3523, 0.8013, 0.4863]], "relaxed_in": "r²SCAN+rVV10", "starting_structure": "a calculated one from the Alexandria database"}}, "ground_state": {"method": "r²SCAN+rVV10", "program": "dft", "energy_above_hull_meV_per_atom": 54, "magnetic_order": "none"}, "notes_on_the_results": {"notes": ["As the free layer relaxes it breaks or forms bonds (Cl–Hg goes from 5.89 to 2.87 Å), so it's no longer the crystal's layer. So the relaxed layer's figures are unreliable, and none is given as a value. Its structure is given as its runs left it.", "The layer changes its shape when it's freed, with atoms moving by up to 3.3 Å.", "Where the edges lie is less sure than the gap, since other valleys may come close.", "In HSE06, by the DFT code, at the same positions and without spin–orbit coupling, the layer's gap is 4.08 eV, direct or nearly so. The crystal's gap in HSE06 is 3.39 eV.", "In the DFT code's r²SCAN+rVV10, the layer's gap is 3.14 eV with spin–orbit coupling and 3.18 eV without.", "The shortest contact between the crystal's layers is Hg–Cl, which may be partly a chemical bond, unlike those in the van der Waals crystals of our tests.", "The remaining notes are on the crystal's structure and ground state.", "The crystal's relaxation moved far from the starting structure."]}, "run_times": {"this_property": ["r²SCAN+rVV10 single point, 10 runs (14 atoms): from 5 s to 14 s (both of those: 48 k-points) on 16 vCPUs, summing to 95 s.", "r²SCAN+rVV10 single point (14 atoms, 9 k-points, cell with vacuum): 26 s on 4 vCPUs (Intel Xeon).", "r²SCAN+rVV10 relaxation in a fixed cell, 7 runs (14 atoms, 12 k-points, cell with vacuum): from 9 s (4 steps) to 95 s (27 steps) on 16 vCPUs, summing to 3.2 min.", "r²SCAN+rVV10 single point with band energies, 4 runs (14 atoms, 12 k-points, cell with vacuum): from 15 s (bands at 14 k-points) to 43 s (bands at 54 k-points) on 16 vCPUs (Intel Xeon), summing to 1.9 min.", "HSE06 single point with band energies, 2 runs (14 atoms, bands at 1 k-point): 17 s (6 k-points, cell with vacuum) and 21 s (36 k-points) on 32 vCPUs (Intel Xeon).", "r²SCAN+rVV10+SOC single point with band energies (14 atoms, 9 k-points, bands at 12 k-points, cell with vacuum): 58 s on 16 vCPUs (Intel Xeon).", "Together these used 2.4 vCPU-hours."]}}